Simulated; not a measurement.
{"formula": "CsSnSeS2", "space_group": "P-1", "property": "electric field gradients and quadrupole couplings", "method": {"name": "r²SCAN+rVV10", "program": "dft", "known_error": "In our tests on 74 crystals, 83 quadrupole couplings of various elements lay typically 10% from the measured ones, and within 25% four times in five, though small ones can be far off."}, "notes": ["The gradients are for atoms at rest. Vzz is the tensor's principal value of largest size. A coupling is the size of eQVzz/h, for the isotope's tabulated quadrupole moment Q (Stone, IAEA, INDC(NDS)-0833, 2021). A site's number counts its element's sites in the structure's order.", "Spin–orbit coupling is left out, which can move the gradients at and beside Sn. In our tests it moved some heavy elements' by next to nothing, and Bi's in Bi₂Se₃ by over half.", "The remaining notes are on the crystal's structure and ground state.", "The gap in r²SCAN+rVV10 is typically 20 to 30% too narrow, by our tests."], "caution": "Some of these results are doubtful; see the notes after them.", "structure": {"cell": {"a": 6.856, "b": 7.946, "c": 6.918, "alpha": 93.35, "beta": 109.93, "gamma": 115.31}, "sites": [["Cs", "2i", 0.233, 0.3725, 0.1738], ["Sn", "2i", 0.2276, 0.9325, 0.5187], ["Se", "2i", 0.19, 0.6153, 0.6283], ["S", "2i", 0.222, 0.2057, 0.6869], ["S", "2i", 0.3344, 0.9481, 0.2191]], "relaxed_in": "r²SCAN+rVV10", "starting_structure": "a calculated one, made by putting other elements into a structure from the Materials Project or the Crystallography Open Database and relaxing it with the learned potential PET-OMat"}, "values": {"sites": {"Cs": {"Vzz_1e21_V_per_m2": 5.35, "asymmetry": 0.12, "isotope": "133Cs", "quadrupole_coupling_size_MHz": 0.444, "highest_NQR_line_MHz": 0.095}, "Sn": {"Vzz_1e21_V_per_m2": -6.89, "asymmetry": 0.5}, "Se": {"Vzz_1e21_V_per_m2": 48.9, "asymmetry": 0.97}, "S1": {"Vzz_1e21_V_per_m2": 11.5, "asymmetry": 0.89, "Vzz_axis": "at 23° to its shortest bond (to Sn)", "isotope": "33S", "quadrupole_coupling_size_MHz": 19.3, "highest_NQR_line_MHz": 10.9}, "S2": {"Vzz_1e21_V_per_m2": 11.2, "asymmetry": 1.0, "isotope": "33S", "quadrupole_coupling_size_MHz": 18.8, "highest_NQR_line_MHz": 10.8}}}, "ground_state": {"method": "r²SCAN+rVV10", "program": "dft", "energy_above_hull_meV_per_atom": 0, "magnetic_order": "none"}, "notes_on_the_results": {"notes": ["By Löwdin's projections, S1's p orbital along the axis of Vzz holds 1.34 electrons, and the two across it 1.65 each on average; S2's p orbital along the axis of Vzz holds 1.36 electrons, and the two across it 1.65 each on average. These counts move charge from anions to cations, so they compare only between sites with like neighbours, and to about 0.03 electron. In our tests such counts followed large changes of a gradient, but not always those of about 10%.", "Where the asymmetry is near 1, Vzz's sign and axis say little."]}, "run_times": {"this_property": ["r²SCAN+rVV10 single point with electric field gradients (10 atoms, 144 k-points): 16 s on 16 vCPUs (AMD EPYC).", "r²SCAN+rVV10 single point (10 atoms, 144 k-points): 20 s on 16 vCPUs (Intel Xeon).", "Together these used 9.6 vCPU-minutes."]}}